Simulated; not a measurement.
{"formula": "Cr", "space_group": "Im-3m", "property": "magnetic ordering temperature, exchange couplings and magnons", "method": {"name": "r²SCAN linear response, with a classical Monte Carlo", "program": "The DFT code and UppASD 6.0.2"}, "notes": ["The spins are turned slightly, with all the electrons free to relax, and the energy is mapped on E = −Σ J e·e over pairs of unit vectors, so a positive J favours parallel spins.", "The Curie–Weiss temperature is much rougher than an ordering temperature, and can have the wrong sign where couplings compete.", "A coupling's neighbours are the number of such pairs that an atom of its first site has, on average.", "The remaining notes are on the crystal's structure and ground state.", "r²SCAN can give a metal moments that are too large, or that the real one lacks, and can choose the wrong order.", "r²SCAN's large moments on Cr made several metals' volumes over 5% too large in our tests."], "caution": "Some of these results are doubtful; see the notes after them.", "structure": {"cell": {"a": 2.961}, "sites": [["Cr", "2a", 0, 0, 0]], "relaxed_in": "r²SCAN", "starting_structure": "a measured one from the Crystallography Open Database"}, "values": {"neel_temperature_K": 3610, "mean_field_temperature_K": 4870, "curie_weiss_temperature_K": -7410, "model_keeps_the_order": true, "magnon_bandwidth_meV": 936, "fastest_magnon_speed_km_per_s": 230, "mean_spins_with_what_they_induce_μB": {"Cr": 2.63}, "chief_couplings": [{"pair": "Cr–Cr", "distance_Å": 2.56, "neighbours": 8, "spins": "opposed", "J_meV": -180.3}, {"pair": "Cr–Cr", "distance_Å": 2.96, "neighbours": 6, "spins": "parallel", "J_meV": -21.6}, {"pair": "Cr–Cr", "distance_Å": 4.19, "neighbours": 12, "spins": "parallel", "J_meV": -11.1}, {"pair": "Cr–Cr", "distance_Å": 4.91, "neighbours": 24, "spins": "opposed", "J_meV": -4.9}, {"pair": "Cr–Cr", "distance_Å": 5.13, "neighbours": 8, "spins": "parallel", "J_meV": -5.1}]}, "measured": ["The measured magnetic order is antiferromagnetic, an incommensurate spin-density wave (quoted by Böni et al., arXiv:1103.0161, 2011).", "The measured Néel temperature is 311 K, on a single crystal (quoted by Osquiguil et al., arXiv:1212.1408, 2012).", "A real order can be non-collinear, or repeat over a longer distance than any of the few arrangements that are calculated.", "Measured: Néel temperature 311 K (bulk).", "Measured: Néel temperature 312.7 K (incommensurate order)."], "ground_state": {"method": "r²SCAN", "program": "dft", "energy_above_hull_meV_per_atom": 0, "magnetic_order": "antiferromagnetic"}, "notes_on_the_results": {"notes": ["The state that began with all its spins parallel has lost its moments, and lies 260 meV per spin above this order in r²SCAN, which is far less than parallel spins do in the model. So its spins don't follow the model, and none of these values can be relied on.", "Its ordering temperature is far above any that has been measured, so it is probably much too high.", "In this calculation it is a metal.", "All of one atom's couplings add up to: Cr +1260 meV. In such a sum each counts as positive where it favours this order. The model fades them out between 12 and 24 Å, and each sum is of the faded ones, though the chief couplings are given whole. In the model, parallel spins lie 1590 meV per spin above this order, with the structure held.", "In the model this order is stable against every small turn, so no spiral, canting or other order lies lower.", "The magnons are from linear spin-wave theory without anisotropy. The higher magnons would be broadened by the electrons' spin flips.", "The response is on a k-mesh of 8,788 points, with a smearing of 0.1 eV.", "A metal's distant couplings converge slowly. In our test on 142 metals of up to 16 atoms, by the force theorem, a k-mesh 1.5 times as fine, with the couplings faded out by 36 Å, changed the mean-field temperature by a median 1%. It changed those stiffnesses and magnon speeds that we would give as values by a median 3%, and one in ten by over 14%, and it reversed the order's stability against small turns in 9 of the metals.", "The remaining notes are on the crystal's structure and ground state.", "Its volume ends 8% larger than in the measured structure from which it began, which is beyond the usual error.", "Learned potentials relaxed some other structures of this formula and put them higher, and DFT didn't calculate them, so one may still be lower."]}, "run_times": {"this_property": ["r²SCAN single point (2 atoms, 9×9×9 k-mesh, spin-polarised, light settings): 1 s on 4 vCPUs (AMD EPYC).", "r²SCAN single point with exchange couplings (2 atoms, 8,788 k-points, spin-polarised): 5.7 min on 4 vCPUs (Intel Xeon).", "UppASD, classical Heisenberg Monte Carlo temperature scan with the model's ground state and spin waves (2 spins and 4,476 couplings per cell, supercells of some thousands of spins): 14 min on 4 vCPUs (AMD EPYC).", "Together these used 81 vCPU-minutes."]}}